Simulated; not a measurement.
{"formula": "Li2CoSi2O6", "space_group": "Fdd2", "property": "magnetic ordering temperature, exchange couplings and magnons", "method": {"name": "r²SCAN+U (U = 2.3 eV on Co) fit to collinear orders' energies, with a classical Monte Carlo", "program": "The DFT code and UppASD 6.0.2", "known_error": "On oxides and fluorides with a U it was mostly too low, and came within a quarter of the measured ordering temperature for 7 of 9 in our first test but only 1 of 11 in a second, where it gave 0.1 to 2 times the measured one, and it was far too high for a ferromagnetic iodide."}, "notes": ["These values belong to the calculated collinear order, which may well not be the real one, and another order would have others.", "The couplings are from the energies of collinear orders, with the relaxed crystal held. 11 runs were made, in cells of up to 44 atoms. The k-meshes have 20 to 48 points.", "The model leaves out anisotropy, which can hold a collinear order against a small gain.", "The Curie–Weiss temperature is much rougher than an ordering temperature, and can have the wrong sign where couplings compete.", "A coupling's neighbours are the number of such pairs that an atom of its first site has, on average.", "With the same couplings, quantum spins S would have mean-field and Curie–Weiss temperatures (S + 1)/S times as large as these classical ones.", "With a U the couplings and magnons may still be too strong. Classical spins order too low, which can hide that in the temperature.", "The remaining notes are on the crystal's structure and ground state.", "In our tests on oxides, the gap in r²SCAN with a U missed measured ones by 0.5 eV on average, and was about as often too wide as too narrow.", "r²SCAN+U can choose the wrong magnetic order, or give one to a crystal that really has none."], "caution": "The crystal's structure or ground state is in some doubt; see the notes after the results.", "values": {"neel_temperature_K": null, "mean_field_temperature_K": 6.1, "curie_weiss_temperature_K": -6.0, "model_keeps_the_order": false, "magnon_bandwidth_meV": null, "mean_spins_with_what_they_induce_μB": {"Co": 3.0}, "chief_couplings": [{"pair": "Co–Co", "distance_Å": 5.08, "neighbours": 4, "spins": "opposed", "J_meV": -0.4}, {"pair": "Co–Co", "distance_Å": 5.42, "neighbours": 4, "spins": "half opposed", "J_meV": 0.02}, {"pair": "Co–Co", "distance_Å": 7.16, "neighbours": 2, "spins": "parallel", "J_meV": -0.01}, {"pair": "Co–Co", "distance_Å": 7.42, "neighbours": 4, "spins": "half opposed", "J_meV": -0.01}]}, "structure": {"cell": {"a": 7.211, "b": 19.175, "c": 7.156}, "sites": [["Li", "16b", 0.0194, 0.1668, 0], ["Co", "8a", 0, 0, 0.0025], ["Si", "16b", 0.0654, 0.3321, 0.9312], ["O", "16b", 0.0226, 0.2436, 0.3986], ["O", "16b", 0.0249, 0.0843, 0.8396], ["O", "16b", 0.1034, 0.1118, 0.48]], "relaxed_in": "r²SCAN+U (U = 2.3 eV on Co)", "starting_structure": "a calculated one from the Materials Project"}, "ground_state": {"method": "r²SCAN+U", "program": "dft", "energy_above_hull_meV_per_atom": 11, "magnetic_order": "antiferromagnetic"}, "notes_on_the_results": {"notes": ["They are fitted to E = −Σ J e·e over pairs of unit vectors, so a positive J favours parallel spins. There are 4 couplings, out to 7.4 Å, which take in those of longer bonds. The fit has no separate term for one bond within that reach, at 7.21 Å, so its coupling is either missing or taken in by others. The fit misses the energies by 0.00 meV per spin, where those energies span 1.6 meV per spin.", "All of one atom's couplings add up to: Co +1.58 meV. In such a sum each counts as positive where it favours this order. In the model, parallel spins lie 1.6 meV per spin above this order, with the structure held.", "Cooling periodic samples in UppASD finds nothing that counts as another order, but minimising the model's energy in our own scripts finds a coplanar state, such as a spiral, under 0.01 meV per spin below this order. That gain is 0.2% of that state's energy. In that state the Co–Co pairs at 5.42 Å that are opposed in this order have a mean cosine of +0.03, and the Co–Co pairs at 5.42 Å that are parallel in this order have a mean cosine of +0.03.", "In a classical Monte Carlo (UppASD) a sample that wasn't shaped for the lower state orders at 1.2 K, against 6.1 K in mean field. Since that state isn't the collinear order that was calculated, only the mean-field figure, which is nearly the same for both, is given as a value. In two directions or three the order has next to no stiffness against a slow twist, since its couplings are weak there, or cancel. The Monte Carlo's figure then rests on what little holds the order together, and on the shape of the sample that was simulated, so it isn't given as a value. Whether and where the real crystal orders would also depend on quantum fluctuations and on the anisotropy, which is left out.", "The remaining notes are on the crystal's structure and ground state.", "Learned potentials relaxed some other structures of this formula and put them higher, and DFT didn't calculate them, so one may still be lower."]}, "run_times": {"this_property": ["r²SCAN+U single point, 9 runs (44 atoms, spin-polarised): from 25 s to 46 s (both of those: 20 k-points) on 16 vCPUs (Intel Xeon), summing to 4.6 min.", "r²SCAN+U single point, 2 runs (22 atoms, 48 k-points, spin-polarised): 15 to 50 s each on 4 vCPUs.", "UppASD, classical Heisenberg Monte Carlo temperature scan with the model's ground state and spin waves (4 spins and 28 couplings per cell, supercells of some thousands of spins): 45 s on 16 vCPUs (AMD EPYC).", "Together these used 90 vCPU-minutes."]}}